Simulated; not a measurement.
{"formula": "Ba2HfP2N6", "space_group": "R-3m", "property": "infrared spectrum", "method": {"name": "r²SCAN, from the harmonic vibrations at Γ and the Born charges", "program": "dft", "known_error": "In our tests of r²SCAN on 200 measured infrared and Raman lines of 41 crystals, half of the frequencies were within 1.6% and nine in ten within 7%, soft ones worst, but no intensity was compared with a measurement."}, "notes": ["By symmetry, the optical modes are 4A1g + 5Eg, seen in Raman spectra alone; 4A2u + 5Eu, seen in infrared spectra alone; and A1u + A2g, seen in neither.", "Only a few kinds of bond are examined in naming a mode's motion, so it may also stretch others.", "The lines are at their harmonic, transverse frequencies. Stability away from Γ wasn't calculated. Intensities are areas, averaged over directions and for a mole of the formula as it's written. A relative one has the largest as 100, and is null where symmetry forbids the line. Brackets give the direction of the field that is absorbed. Only the main shares of the kinetic energy are given.", "The values leave out spin–orbit coupling.", "The remaining notes are on the crystal's structure and ground state.", "The gap in r²SCAN is typically 20 to 30% too narrow, by our tests."], "values": {"infrared_active_lines": 9, "strongest_line_cm-1": 1090, "its_intensity_km_per_mol": 9659, "total_intensity_km_per_mol": 15912, "highest_polar_longitudinal_frequency_cm-1": 1206, "lines": [{"frequency_cm-1": 47, "symmetry": "Eg", "relative_intensity": null, "raman_active": true, "kinetic_energy": "N 50%, Ba 34%, P 16%"}, {"frequency_cm-1": 95, "symmetry": "A1g", "relative_intensity": null, "raman_active": true, "kinetic_energy": "Ba 100%"}, {"frequency_cm-1": 114, "symmetry": "Eu (⊥ c)", "relative_intensity": 0, "raman_active": false, "kinetic_energy": "Ba 51%, Hf 43%"}, {"frequency_cm-1": 123, "symmetry": "A2u (∥ c)", "relative_intensity": 3, "raman_active": false, "kinetic_energy": "Ba 54%, Hf 18%, N 18%"}, {"frequency_cm-1": 139, "symmetry": "Eg", "relative_intensity": null, "raman_active": true, "kinetic_energy": "Ba 66%, N 27%"}, {"frequency_cm-1": 160, "symmetry": "A2g", "relative_intensity": null, "raman_active": false, "kinetic_energy": "N 100%", "motion": "turns PN₃ groups"}, {"frequency_cm-1": 202, "symmetry": "Eu (⊥ c)", "relative_intensity": 26, "raman_active": false, "kinetic_energy": "N 53%, Hf 24%, P 20%", "motion": "shifts PN₃ groups"}, {"frequency_cm-1": 226, "symmetry": "A1u", "relative_intensity": null, "raman_active": false, "kinetic_energy": "N 100%", "motion": "turns PN₃ groups"}, {"frequency_cm-1": 227, "symmetry": "A2u (∥ c)", "relative_intensity": 6, "raman_active": false, "kinetic_energy": "Hf 51%, P 26%, N 22%"}, {"frequency_cm-1": 280, "symmetry": "Eu (⊥ c)", "relative_intensity": 17, "raman_active": false, "kinetic_energy": "N 97%", "motion": "turns PN₃ groups"}, {"frequency_cm-1": 305, "symmetry": "A1g", "relative_intensity": null, "raman_active": true, "kinetic_energy": "P 75%, N 25%", "motion": "shifts PN₃ groups"}, {"frequency_cm-1": 331, "symmetry": "Eg", "relative_intensity": null, "raman_active": true, "kinetic_energy": "N 86%", "motion": "turns PN₃ groups"}, {"frequency_cm-1": 440, "symmetry": "A2u (∥ c)", "relative_intensity": 8, "raman_active": false, "kinetic_energy": "P 53%, N 46%", "motion": "bends PN₃ groups"}, {"frequency_cm-1": 514, "symmetry": "A1g", "relative_intensity": null, "raman_active": true, "kinetic_energy": "N 75%, P 25%", "motion": "bends PN₃ groups"}, {"frequency_cm-1": 517, "symmetry": "Eg", "relative_intensity": null, "raman_active": true, "kinetic_energy": "N 75%, P 25%", "motion": "bends PN₃ groups"}, {"frequency_cm-1": 519, "symmetry": "Eu (⊥ c)", "relative_intensity": 3, "raman_active": false, "kinetic_energy": "N 73%, P 26%", "motion": "bends PN₃ groups"}, {"frequency_cm-1": 1032, "symmetry": "A2u (∥ c)", "relative_intensity": 1, "raman_active": false, "kinetic_energy": "N 100%", "motion": "stretches P–N symmetrically"}, {"frequency_cm-1": 1056, "symmetry": "A1g", "relative_intensity": null, "raman_active": true, "kinetic_energy": "N 100%", "motion": "stretches P–N symmetrically"}, {"frequency_cm-1": 1090, "symmetry": "Eu (⊥ c)", "relative_intensity": 100, "raman_active": false, "kinetic_energy": "N 59%, P 41%", "motion": "stretches P–N antisymmetrically"}, {"frequency_cm-1": 1097, "symmetry": "Eg", "relative_intensity": null, "raman_active": true, "kinetic_energy": "N 62%, P 38%", "motion": "stretches P–N antisymmetrically"}]}, "structure": {"cell": {"a": 5.705, "c": 17.565}, "sites": [["Ba", "6c", 0, 0, 0.2169], ["Hf", "3a", 0, 0, 0], ["P", "6c", 0, 0, 0.4084], ["N", "18h", 0.1589, 0.8411, 0.5909]], "relaxed_in": "r²SCAN", "starting_structure": "a calculated one from the Alexandria database"}, "ground_state": {"method": "r²SCAN", "program": "dft", "energy_above_hull_meV_per_atom": 96, "magnetic_order": "none"}, "notes_on_the_results": {"notes": ["The Born charges, as means over directions and each element's atoms, are 2.80 for Ba, 6.35 for Hf, 2.83 for P and −2.93 for N. A line's dipole needn't follow from the mean Born charges, since their principal values run from 0.32 to 4.09 for P and from −4.67 to −1.74 for N."]}, "run_times": {"this_property": ["r²SCAN DFPT Γ-point phonons, permittivity and Born charges with their ground state (11 atoms, 108 k-points, further k-points of its own for the field's response): 50 s on 16 vCPUs (Intel Xeon)."]}}